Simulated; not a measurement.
{"formula": "Fe3Pd4Cu2", "space_group": "C2/m", "property": "plasma frequency and Fermi velocity", "method": {"name": "r²SCAN", "program": "The DFT code and BoltzTraP2 26.3.1", "known_error": "In our tests on 28 metals, its plasma frequencies missed the measured ones by 13% in the median and were mostly too high, most of all in the magnets Fe and FeSn, at 1.7 and 2.6 times the measured."}, "notes": ["BoltzTraP2 interpolated the bands from 1202 irreducible k-points. The sums over the Fermi surface are at 300 K, without spin–orbit coupling. The plasma frequency is Drude's, unscreened. All electrons are taken to have one mean free path λ, which isn't calculated. Correlations that make electrons heavier are left out.", "These are the figures of the magnetic order that is given, and can change much with that order.", "The remaining notes are on the crystal's structure and ground state.", "r²SCAN puts the magnetic metals Cr, Fe and Co too low in energy beside many of their compounds, so one that has been made can seem unstable, most of all where that element is among its competing phases.", "r²SCAN can give a metal moments that are too large, or that the real one lacks, and can choose the wrong order."], "caution": "The crystal's structure or ground state is in some doubt; see the notes after the results.", "values": {"plasma_frequency_eV": 6.0, "rms_fermi_velocity_1e5_m_per_s": 5.91, "resistivity_times_mean_free_path_1e-16_ohm_m2": 9.91, "lowest_plasma_frequency_eV": 5.35, "highest_plasma_frequency_eV": 6.95, "resistivity_times_mean_free_path_along_best_axis_1e-16_ohm_m2": 6.25, "resistivity_times_mean_free_path_along_worst_axis_1e-16_ohm_m2": 15.8, "spin_polarisation_of_current_percent": 58}, "structure": {"cell": {"a": 13.736, "b": 2.71, "c": 8.059, "beta": 126.33}, "sites": [["Fe", "2a", 0, 0, 0], ["Fe", "4i", 0.3371, 0, 0.3404], ["Pd", "4i", 0.0082, 0, 0.68], ["Pd", "4i", 0.332, 0, 0.6797], ["Cu", "4i", 0.3245, 0, 0.9931]], "relaxed_in": "r²SCAN", "starting_structure": "a calculated one from the Alexandria database"}, "ground_state": {"method": "r²SCAN", "program": "dft", "energy_above_hull_meV_per_atom": 63, "magnetic_order": "ferromagnetic"}, "notes_on_the_results": {"notes": ["The plasma frequency is 6.95 eV along b, 5.57 normal to the bc plane and 5.35 along c, with a root mean square of 6.00.", "The resistivity times λ is 6.25 × 10⁻¹⁶ Ω m² along b, 12.6 normal to the bc plane and 15.8 along c, with a harmonic mean of 9.91.", "The mean plasma frequency is 5.34 eV for the majority spin and 2.73 eV for the minority spin, which add in squares. In these sums the two spins have 0.13 and 0.39 states per eV and atom, with root-mean-square velocities of 10.4 and 3.12 × 10⁵ m/s. With one relaxation time, the current's spin polarisation is 58%, in favour of the majority spin.", "The remaining notes are on the crystal's structure and ground state.", "The crystal's relaxation moved far from the starting structure."]}, "run_times": {"this_property": ["r²SCAN single point with band energies, 8 runs (9 atoms, 800 k-points, spin-polarised): from 26 s (bands at 401 k-points) to 66 s (bands at 320 k-points) on 16 vCPUs, summing to 5.1 min.", "BoltzTraP2, band interpolation and Boltzmann transport, 3 runs (9 atoms, 17 bands): from 24 s (464 irreducible k-points) to 44 s (1,202 irreducible k-points) on 4 vCPUs (AMD EPYC), summing to 93 s.", "Together these used 87 vCPU-minutes."]}}